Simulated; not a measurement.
{"formula": "K4GeSe4", "space_group": "P-43n", "property": "point defect", "of": {"defect": "interstitial Se"}, "method": {"name": "r²SCAN+rVV10 supercell at one k-point, searched from several starting structures in PBEsol, corrected for its size, and set against HSE06's band edges", "program": "VASP 6.6.1, with our DFT code for the band edges and the permittivity, and pydefect 0.10.1 for the correction"}, "notes": ["Charges from +2 to −2 were calculated, in a supercell of 72 atoms whose images lie 13.2 Å apart. There, at one mean-value k-point, away from Γ, VASP relaxed 16 defect structures with PBEsol, and then, with r²SCAN+rVV10, the best at each charge that the defect held. A relaxation stops, often at its first step in the second functional, once it is predicted to gain under 4 meV more in the first or 8 meV in the second, and that gain is counted. One that runs out of steps may have up to 50 meV left. The size correction (after Kumagai and Oba) uses a static permittivity of 6.6.", "The remaining notes are on the crystal's structure and ground state.", "The gap in r²SCAN+rVV10 is typically 20 to 30% too narrow, by our tests."], "caution": "Some of these results are doubtful; see the notes after them.", "structure": {"cell": {"a": 13.19}, "sites": [["K", "8e", 0.1498, 0.1498, 0.1498], ["K", "24i", 0.089, 0.3507, 0.8677], ["Ge", "2a", 0, 0, 0], ["Ge", "6c", 0.25, 0.5, 0], ["Se", "8e", 0.3969, 0.3969, 0.3969], ["Se", "24i", 0.0984, 0.3472, 0.614]], "relaxed_in": "r²SCAN+rVV10", "starting_structure": "a calculated one from the Materials Project"}, "values": {"host_band_gap_eV": 3.23, "stable_charges": [2, 1, 0, -2], "transition_levels": [{"charges": "+2/+1", "above_valence_band_eV": 0.44, "below_conduction_band_eV": 2.79}, {"charges": "+1/0", "above_valence_band_eV": 0.7, "below_conduction_band_eV": 2.54}, {"charges": "0/-2", "above_valence_band_eV": 2.96, "below_conduction_band_eV": 0.28}], "formation_energy_with_fermi_level_at_valence_band_top_eV": {"+2": -0.05, "+1": 0.39, "0": 1.09, "-1": 4.16, "-2": 7.0}, "formation_energy_with_fermi_level_in_mid_gap_eV": 1.09, "growth_for_these_energies": {"favours_the_defect": "most", "chemical_potentials_from_elements_at_0_K_eV": {"Se": -0.09}, "in_equilibrium_with": ["solid K₂Se₃ from the Materials Project", "solid K₂GeSe₄ from the Materials Project"]}, "opposite_growth": {"chemical_potentials_from_elements_at_0_K_eV": {"Se": -1.2}, "in_equilibrium_with": ["solid K₃GeSe₃ from the Materials Project", "solid K₂Se from the Materials Project"], "adds_to_formation_energy_eV": 1.11}, "unpaired_electrons": {"+2": 0, "+1": 1, "0": 0, "-2": 0}, "capture_of_a_carrier": {"charge_before": 1, "captures": "electron", "zero_phonon_line_eV": 2.54, "relaxation_energy_eV": 0.79, "mean_phonon_energy_meV": null, "huang_rhys_factor": null, "classical_barrier_to_nonradiative_capture_eV": null, "emission_peak_if_radiative_eV": 1.75, "emission_width_at_300_K_eV": 0.48}}, "ground_state": {"method": "r²SCAN+rVV10", "program": "our DFT code", "energy_above_hull_meV_per_atom": 0, "magnetic_order": "none"}, "notes_on_the_results": {"notes": ["Aligned by the mean electrostatic potential, HSE06's valence-band top lies 0.35 eV below r²SCAN+rVV10's, and its conduction-band bottom 0.26 eV above r²SCAN+rVV10's, whose gap is 2.62 eV with the supercell's settings. Unless it is said below, a deep level stays put while those edges move, so its depth changes by that edge's shift.", "The level (0/−2) takes more than one electron at once (negative U), and there the charge −1 lies 0.12 eV higher.", "At a charge of −2, it has 2 Se at 2.59 to 2.99 Å and 2 K at 2.92 to 2.99 Å, and one Se atom has moved 1.2 Å away from it. At a charge of 0, it has 1 Se at 2.32 Å, and one Se atom has moved 0.9 Å away from it. At a charge of +1, with one unpaired electron and 70% of the atoms' spin on two Se, it has 1 Se at 2.38 Å, and one K atom has moved 1.0 Å away from it. At a charge of +2, it has 2 Se at 2.45 to 2.50 Å, and one K atom has moved 1.3 Å away from it.", "From its element at 0 K, whatever else that would form, it costs 0.08 eV less.", "At a charge of +1 the defect can capture an electron from the conduction-band bottom, which frees 2.54 eV. The atoms then rearrange, by 19.2 amu^½ Å in mass-weighted distance, and give 0.79 eV to phonons, so the emission peaks at 1.75 eV. Of that relaxation, 0.16 eV is the correction for the cell's size, mostly for the ions' polarisation beyond it. The motion and its forces are only those within the cell. An atom moves by 1.5 Å or more, so that distance is too long if a like site lies nearer. By the forces that set off that motion, the phonons' mean energy is 16 meV, and so the Huang–Rhys factor is 51. That makes the band 0.26 eV wide at half its height in the cold, and 0.48 eV at 300 K. The two states' parabolas cross 0.97 eV up, which is the classical barrier to capture without light. Any error in HSE06's gap passes into these energies. One pair of parabolas doesn't describe so long a move, so the phonons' energy, the Huang–Rhys factor and the barrier can't be trusted. The electron is taken from its band's edge, though by this method it first traps itself in this crystal, by 0.49 eV, which would lower the zero-phonon line by as much. In our tests in GaN, this method's emission peaks were 0.15 to 0.9 eV too low.", "That near the conduction-band bottom, and at so high a charge, (0/−2) may not lie in the gap at all, given the error of the correction for the cell's size. Not every starting structure settled in the search for a distortion that traps a hole at a charge of −2, so a lower state at a charge of −1 may have been missed.", "These further numbers aren't settled. At a charge of −1 the search for a trapped hole found one that is bound by 3.03 eV, but its level reached the gap's other edge, where this method can't follow it.", "With the Fermi level less than 0.02 eV above the valence-band top its energy is below zero, so it would form until it had pushed the Fermi level back.", "By this method, the last hole at a charge of +2 is bound hardly more deeply, if at all, than one that traps itself in the perfect crystal, which gains 0.50 eV with its self-interaction avoided. So it may belong or pass to the host, and that charge may not be stable. By this method, the last electron at a charge of −2 is bound hardly more deeply, if at all, than one that traps itself in the perfect crystal, which gains 0.49 eV with its self-interaction avoided. So it may belong or pass to the host, and that charge may not be stable. Each charge's spin was chosen at a k-point that splits degenerate levels, and in PBEsol unless another came close there, so a higher one may be the true one. Only its likeliest places were calculated, so a lower one may have been missed. Only the nearest neighbours are listed, so longer bonds may be left out. HSE06 often makes so wide a gap too narrow, by a few tenths of an eV or, in the widest, by over 2 eV, so levels may lie further from one edge or both than is given, and one just inside the true gap may be missed. The edges' error also passes into the formation energies of charged states, and of those with a shallow or localised carrier."], "on_the_method": {"known_error": "This sort of defect wasn't checked systematically, but donors' levels deeper than 0.1 eV were 0.4 eV from measured ones on average, and anion vacancies' 0.6 eV; formation energies were 0.5 eV off for Schottky and Frenkel pairs, nearly all in halides, and a like calculation of neutral oxygen vacancies was 0.8 eV off."}}, "run_times": {"this_property": ["Our DFT code, r²SCAN single point (72 atoms, 4 k-points): 59 s on 4 vCPUs (Intel Xeon).", "Our DFT code, r²SCAN single point (72 atoms, 3×3×3 k-mesh): 55 s on 16 vCPUs (Intel Xeon).", "Our DFT code, r²SCAN single point with band energies, 4 runs (72 atoms): from 40 s (4 k-points, bands at 7 k-points) to 63 s (4 k-points, bands at 6 k-points) on 16 vCPUs (Intel Xeon), summing to 3.5 min.", "Our DFT code, HSE06 single point with band energies (72 atoms, 4 k-points, bands at 1 k-point): 46 min on 32 vCPUs (Intel Xeon).", "Our DFT code, r²SCAN DFPT Γ-point phonons, permittivity and Born charges with their ground state (72 atoms, 2×2×2 k-mesh, 4×4×4 k-mesh for the field's response in a reduced basis): 2.3 h on 32 vCPUs (Intel Xeon).", "pydefect, finite-size charge corrections, 23 runs: 3 to 7 s each on 4 vCPUs (Intel Xeon), summing to 95 s.", "Its runs, timed or not, include those on the perfect crystal, and any on an element, but not those behind its hull of competing phases."]}}